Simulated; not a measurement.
{"formula": "Cu2CdB2O6", "space_group": "P2_1/c", "property": "electric field gradients and quadrupole couplings", "method": {"name": "r²SCAN+U (U = 3 eV on Cu)", "program": "dft", "known_error": "In our tests on 74 crystals, none a known magnet or with a U, 83 quadrupole couplings lay typically 10% from the measured ones, but small ones can be far off, and in four salts with nearly degenerate d orbitals Fe's Mössbauer splittings were mostly 1.6 to 3 times too large."}, "notes": ["The gradients are for atoms at rest. Vzz is the tensor's principal value of largest size. A coupling is the size of eQVzz/h, for the isotope's tabulated quadrupole moment Q (Stone, IAEA, INDC(NDS)-0833, 2021). A site's number counts its element's sites in the structure's order.", "The gradients are those of the magnetic state, whose order, uneven filling of the orbitals or slight distortion can give a site a gradient or an asymmetry that the structure's symmetry forbids. Where it makes a site's atoms differ, the largest is given. An NQR line leaves out the hyperfine field of that order, which would split it.", "The remaining notes are on the crystal's structure and ground state.", "In our tests on ten oxides and oxychlorides of divalent Cu, the gap in r²SCAN with a U missed measured ones by 0.4 eV on average, and was from 1.0 too narrow to 0.4 too wide.", "r²SCAN+U can choose the wrong magnetic order, or give one to a crystal that really has none."], "caution": "Some of these results are doubtful; see the notes after them.", "values": {"sites": {"Cu1": {"Vzz_1e21_V_per_m2": -12.8, "asymmetry": 0.36, "Vzz_axis": "at 86° to its shortest bond (to O)", "isotope": "63Cu", "quadrupole_coupling_size_MHz": 68.1, "highest_NQR_line_MHz": 34.8}, "Cu2": {"Vzz_1e21_V_per_m2": -11.2, "asymmetry": 0.03, "Vzz_axis": "at 87° to its shortest bond (to O)", "isotope": "63Cu", "quadrupole_coupling_size_MHz": 59.6, "highest_NQR_line_MHz": 29.8}, "Cd": {"Vzz_1e21_V_per_m2": 7.38, "asymmetry": 0.62}, "B1": {"Vzz_1e21_V_per_m2": 2.51, "asymmetry": 0.44, "isotope": "11B", "quadrupole_coupling_size_MHz": 2.46, "highest_NQR_line_MHz": 1.27}, "B2": {"Vzz_1e21_V_per_m2": 2.5, "asymmetry": 0.53, "isotope": "11B", "quadrupole_coupling_size_MHz": 2.45, "highest_NQR_line_MHz": 1.28}, "O1": {"Vzz_1e21_V_per_m2": 4.97, "asymmetry": 0.45, "isotope": "17O", "quadrupole_coupling_size_MHz": 3.08, "highest_NQR_line_MHz": 0.89}, "O2": {"Vzz_1e21_V_per_m2": -4.04, "asymmetry": 0.7, "isotope": "17O", "quadrupole_coupling_size_MHz": 2.5, "highest_NQR_line_MHz": 0.696}, "O3": {"Vzz_1e21_V_per_m2": 4.18, "asymmetry": 0.63, "isotope": "17O", "quadrupole_coupling_size_MHz": 2.59, "highest_NQR_line_MHz": 0.727}, "O4": {"Vzz_1e21_V_per_m2": 4.83, "asymmetry": 0.81, "isotope": "17O", "quadrupole_coupling_size_MHz": 2.99, "highest_NQR_line_MHz": 0.816}, "O5": {"Vzz_1e21_V_per_m2": 4.78, "asymmetry": 0.64, "isotope": "17O", "quadrupole_coupling_size_MHz": 2.96, "highest_NQR_line_MHz": 0.83}, "O6": {"Vzz_1e21_V_per_m2": 7.84, "asymmetry": 0.12, "isotope": "17O", "quadrupole_coupling_size_MHz": 4.85, "highest_NQR_line_MHz": 1.45}}}, "structure": {"cell": {"a": 3.433, "b": 15.15, "c": 9.311, "beta": 93.15}, "sites": [["Cu", "4e", 0.1892, 0.2471, 0.1297], ["Cu", "4e", 0.1887, 0.0399, 0.6333], ["Cd", "4e", 0.2931, 0.6314, 0.6149], ["B", "4e", 0.2961, 0.6527, 0.0802], ["B", "4e", 0.3864, 0.089, 0.1865], ["O", "4e", 0.1635, 0.5733, 0.0317], ["O", "4e", 0.1872, 0.1493, 0.7341], ["O", "4e", 0.2142, 0.124, 0.0629], ["O", "4e", 0.2526, 0.7298, 0.0069], ["O", "4e", 0.4414, 0.0037, 0.2165], ["O", "4e", 0.4966, 0.6579, 0.2166]], "relaxed_in": "r²SCAN+U (U = 3 eV on Cu)", "starting_structure": "a measured one from the Crystallography Open Database"}, "ground_state": {"method": "r²SCAN+U", "program": "dft", "energy_above_hull_meV_per_atom": 18, "magnetic_order": "antiferromagnetic"}, "notes_on_the_results": {"notes": ["By Löwdin's projections, Cu1's d orbitals hold 9.28 electrons, and dxy + dx²−y² − (dxz + dyz)/2 − dz² is −0.61, with z along the axis of Vzz; Cu2's d orbitals hold 9.27 electrons, and dxy + dx²−y² − (dxz + dyz)/2 − dz² is −0.64, with z along the axis of Vzz. These counts move charge from anions to cations, so they compare only between sites with like neighbours, and to about 0.03 electron. A positive imbalance makes Vzz more positive, but uneven p orbitals, which aren't counted, often outweigh it.", "Where the asymmetry is near 1, Vzz's sign and axis say little.", "The remaining notes are on the crystal's structure and ground state.", "The electrons with a U may settle in several states, and this is the lowest that a search found in this cell."]}, "run_times": {"this_property": ["r²SCAN+U single point with electric field gradients (44 atoms, 88 k-points, spin-polarised): 4.2 min on 16 vCPUs (AMD EPYC).", "r²SCAN+U single point (44 atoms, 88 k-points, spin-polarised): 3.5 min on 16 vCPUs (AMD EPYC).", "Together these used 2.0 vCPU-hours."]}}